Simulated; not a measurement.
{"formula": "NaPb2LaCl8", "space_group": "P2/m", "property": "band gap", "method": {"name": "HSE06, without phonons or spin–orbit coupling, but for the values that name the coupling", "program": "dft", "known_error": "In our tests on ten halides of Tl or Pb, HSE06 without spin–orbit coupling missed the measured gap by 0.3 eV on average, either way."}, "notes": ["The change that spin–orbit coupling makes to the gap is from HSE06 made self-consistent with it.", "In our tests on five halides of Tl or Pb, HSE06's gap with the coupling was 0.4 to 1.0 eV narrower than the measured one.", "Coordinates of k are in the reciprocal axes of the conventional cell."], "structure": {"cell": {"a": 6.457, "b": 8.612, "c": 6.579, "beta": 90.08}, "sites": [["Na", "1a", 0, 0, 0], ["Pb", "2l", 0.5, 0.237, 0.5], ["La", "1b", 0, 0.5, 0], ["Cl", "2m", 0.2508, 0, 0.656], ["Cl", "2n", 0.2398, 0.5, 0.6465], ["Cl", "4o", 0.2412, 0.253, 0.1414]], "relaxed_in": "r²SCAN+rVV10", "starting_structure": "a calculated one from the Alexandria database"}, "values": {"band_gap_eV": 4.57, "gap_type": "direct", "valence_top_at": "zone-boundary point k = (0.5, 0, 0)", "conduction_bottom_at": "zone-boundary point k = (0.5, 0, 0)", "least_direct_gap_eV": 4.57, "band_gap_with_spin_orbit_eV": 3.92, "least_direct_gap_with_spin_orbit_eV": 3.92}, "ground_state": {"method": "r²SCAN+rVV10", "program": "dft", "energy_above_hull_meV_per_atom": 93, "band_gap_eV": 3.97, "band_gap_with_spin_orbit_eV": 3.33, "magnetic_order": "none"}, "run_times": {"this_property": ["HSE06 single point with band energies, 2 runs (12 atoms): 5 s (12 k-points, bands at 1 k-point) and 7 s (16 k-points, bands at 5 k-points) on 16 vCPUs (AMD EPYC).", "HSE06+SOC single point with band energies (12 atoms, 12 k-points, bands at 1 k-point): 55 s on 16 vCPUs (Intel Xeon).", "Together these used 18 vCPU-minutes."]}}